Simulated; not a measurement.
{"formula": "Eu2Ge", "space_group": "Pnma", "property": "magnetic ground state among collinear orders", "method": {"name": "r²SCAN", "program": "dft", "known_error": "On compounds whose moments are Eu's in our tests, it told rightly whether a magnet has a net moment or is an antiferromagnet in 40 of 65, gave a net moment to 25 of the 51 antiferromagnets, and gave moments to all 6 that have no magnetic order. Its competing phases and elements may have used one too. Put on one zero, their energies agreed within 0.13 meV per atom in nine of ten, but about one magnetic run in fifty ended in another state."}, "notes": ["The moments are spins alone, and a site's is that within a sphere whose radius is about 0.4 of its atom's shortest bond.", "A label such as Eu1 counts that element's sites, in the structure's order.", "The polarisation is averaged over about 0.1 eV.", "Eu's filled 4f levels lie too high, and can add states of one spin at the Fermi level, so the polarisation may be far too large.", "r²SCAN puts Eu's filled 4f levels too high, which narrows the gap of a compound of divalent Eu or closes it, and its volume can be 5% too small.", "r²SCAN can choose the wrong magnetic order in a metal."], "caution": "Some of these results are doubtful; see the notes after them.", "values": {"magnetic_order": "ferromagnetic", "kind_of_order_is_decided_in_this_method": true, "net_moment_μB_per_formula_unit": 14.0, "magnetisation_T": 1.82, "site_moments_μB": {"Eu1": 6.89, "Eu2": 6.82, "Ge": -0.2}, "spin_polarisation_at_fermi_level_percent": 100, "whole_band_gap_of_the_insulating_spin_eV": 0.61, "list_of_orders": [{"order": "parallel spins", "energy_meV_per_magnetic_atom": 0}, {"order": "spins opposed in none of the Eu1–Eu2 pairs at 3.64 Å, all of the Eu2–Eu2 pairs at 3.69 Å and none at 5.05 Å", "energy_meV_per_magnetic_atom": 14.4}, {"order": "spins opposed in half of the Eu1–Eu2 pairs at 3.64 Å, half of the Eu2–Eu2 pairs at 3.69 Å and all at 5.05 Å", "energy_meV_per_magnetic_atom": 17.4}, {"order": "spins opposed in all of the Eu1–Eu2 pairs at 3.64 Å, none of the Eu2–Eu2 pairs at 3.69 Å and none at 5.05 Å", "energy_meV_per_magnetic_atom": 47}]}, "structure": {"cell": {"a": 7.693, "b": 4.928, "c": 9.433}, "sites": [["Eu", "4c", 0.0249, 0.25, 0.1787], ["Eu", "4c", 0.1522, 0.25, 0.5765], ["Ge", "4c", 0.2467, 0.25, 0.8922]], "relaxed_in": "r²SCAN", "starting_structure": "a measured one from the Crystallography Open Database"}, "ground_state": {"method": "r²SCAN", "program": "dft", "energy_above_hull_meV_per_atom": 0}, "notes_on_the_results": {"notes": ["By their coarse meshes of k-points, the list's energies can be several meV off.", "This is the lowest state found from 16 collinear starts. The list's distances and energies, per Eu, are from rougher runs with fewer k-points, on the structure relaxed from parallel spins. With the two compared states relaxed and with the full k-points, the best other state lies 11.7 meV per Eu higher. The list leaves out further states, from +20 up.", "It is a half-metal, with its gap in the minority spin."]}}